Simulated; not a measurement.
{"formula": "SrAgAuZn2", "space_group": "Imm2", "property": "relaxed structure and formation energy", "method": {"name": "r²SCAN", "program": "dft", "known_error": "On alloys and other crystals with few anions or none in our tests, it missed measured formation enthalpies by 0.05 eV per atom and volumes by 1.5% on average. Its competing phases and elements may have used any of our builds. Put on one zero, their energies agreed within 0.13 meV per atom in nine of ten, but about one magnetic run in fifty ended in another state."}, "notes": ["A learned potential took the relaxation's first steps, and DFT finished it. No distortion of lower symmetry was looked for, except any that an order of spins or orbitals brings, so the crystal may be unstable against one.", "The values with spin–orbit coupling rest on a further run, with no atom moved. All the others leave it out.", "The hull is built from a list of measured and predicted phases of these elements, in the same method. Most of those were relaxed by a learned potential and then loosely by DFT, which in a few left the potential's cell as it was.", "In our tests the cohesive energies of 22 transition metals missed by 0.4 eV per atom on average, and a compound carries its elements' errors in proportion.", "The states at the Fermi level are averaged over about 0.1 eV.", "A label such as Zn1 counts that element's sites, in the structure's order.", "The formation energy is relative to fcc Sr (ferromagnetic in r²SCAN, unlike the real metal; the moments lower that metal by about 8 meV per Sr atom), fcc Ag, fcc Au and hcp Zn.", "Our list of phases has no other structure of this formula, so none was compared."], "structure": {"cell": {"a": 4.278, "b": 4.381, "c": 11.424}, "sites": [["Sr", "2a", 0, 0, 0], ["Ag", "2b", 0, 0.5, 0.2468], ["Au", "2a", 0, 0, 0.3973], ["Zn", "2a", 0, 0, 0.6217], ["Zn", "2b", 0, 0.5, 0.7513]], "relaxed_in": "r²SCAN", "before_relaxation": {"source": "a calculated one from the Alexandria database", "space_group": "Imm2", "cell": {"a": 4.275, "b": 4.429, "c": 11.692}, "sites": [["Sr", "2a", 0, 0, 0], ["Ag", "2b", 0, 0.5, 0.2483], ["Au", "2a", 0, 0, 0.3984], ["Zn", "2a", 0, 0, 0.6199], ["Zn", "2b", 0, 0.5, 0.7506]]}}, "values": {"formation_energy_eV_per_atom": -0.366, "energy_above_hull_meV_per_atom": 48, "cohesive_energy_eV_per_atom": 2.57, "band_gap_eV": 0.0, "states_at_fermi_level_per_eV_per_atom": 0.35, "unenhanced_sommerfeld_coefficient_mJ_per_K2_per_mol_of_atoms": 0.82, "density_g_per_cm3": 8.12, "volume_Å3_per_atom": 21.41, "magnetic_order": "none", "formation_energy_with_spin_orbit_eV_per_atom": -0.37, "band_gap_with_spin_orbit_eV": 0.0, "states_at_fermi_level_with_spin_orbit_per_eV_per_atom": 0.35, "dimensions_of_bonding": 3, "is_polar": true, "nearest_neighbours_Å": {"Au–Zn": 2.56, "Ag–Zn": 2.57, "Zn–Zn": 2.64, "Sr–Au": 3.28}, "neighbours": {"Sr": "4 Au at 3.28 Å, 8 Zn (4 at 3.36, 2 at 3.58 and 2 at 3.59 Å) and 4 Ag (2 at 3.57 and 2 at 3.60 Å)", "Ag": "6 Zn (2 at 2.57 and 4 at 3.06 Å), 2 Au at 2.78 Å and 4 Sr (2 at 3.57 and 2 at 3.60 Å) [distorted cuboctahedron]", "Au": "3 Zn (1 at 2.56 and 2 at 2.71 Å), 2 Ag at 2.78 Å and 4 Sr at 3.28 Å", "Zn1": "1 Au at 2.56 Å, 2 Ag at 2.57 Å, 2 Zn at 2.64 Å and 4 Sr at 3.36 Å", "Zn2": "2 Zn at 2.64 Å, 2 Au at 2.71 Å, 4 Ag at 3.06 Å and 4 Sr (2 at 3.58 and 2 at 3.59 Å) [distorted cuboctahedron]"}, "lowest_mixture_of_other_formulas": [{"formula": "Sr3Au4Zn4", "space_group": "Immm", "share_of_atoms": 0.55, "formation_energy_eV_per_atom": -0.598, "structure_is_from": "OQMD"}, {"formula": "Sr4Zn51", "space_group": "R-3", "share_of_atoms": 0.189, "formation_energy_eV_per_atom": -0.219, "structure_is_from": "the Materials Project"}, {"formula": "SrAg5", "space_group": "P6/mmm", "share_of_atoms": 0.18, "formation_energy_eV_per_atom": -0.181, "structure_is_from": "the Materials Project"}, {"formula": "SrAg8Zn4", "space_group": "I4/mmm", "share_of_atoms": 0.081, "formation_energy_eV_per_atom": -0.135, "structure_is_from": "OQMD"}], "energy_above_that_mixture_meV_per_atom": 48}, "notes_on_the_results": {"notes": ["No lower state came from starting with parallel or opposed spins."]}, "run_times": {"relaxation_and_ground_state": ["The learned potential PET-MAD, first guess at the structure, which DFT may not use (5 atoms): 13 s on 4 vCPUs (AMD EPYC).", "r²SCAN single point, 9 runs: from 9 s (5 atoms, 288 k-points, light settings) to 39 s (10 atoms, 144 k-points, spin-polarised, light settings) on 4 vCPUs, summing to 3.1 min.", "r²SCAN single point, 2 runs (10 atoms, 144 k-points, spin-polarised, light settings): 8 to 12 s each on 16 vCPUs (AMD EPYC).", "r²SCAN relaxation (5 atoms, 432 k-points, 5 steps): 18 s on 4 vCPUs (AMD EPYC).", "r²SCAN relaxation (5 atoms, 864 k-points, 6 steps): 9 s on 16 vCPUs (AMD EPYC).", "r²SCAN single point with band energies (5 atoms, 400 k-points, bands at 327 k-points): 40 s on 4 vCPUs (Intel Xeon).", "r²SCAN single point with density of states (5 atoms, 243 k-points, 1,944-point k-mesh for the density of states): 14 s on 4 vCPUs (AMD EPYC).", "r²SCAN+SOC single point with density of states (5 atoms, 243 k-points, 1,944-point k-mesh for the density of states): 29 s on 16 vCPUs (AMD EPYC).", "Together these used 33 vCPU-minutes."]}}